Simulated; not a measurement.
{"formula": "TlIO3", "space_group": "R3m", "property": "Seebeck coefficient against doping and temperature", "of": {"carriers": "electrons"}, "method": {"name": "Boltzmann equation at a constant relaxation time, on HSE06's bands with spin–orbit coupling, as our own script fitted them to its levels and r²SCAN's", "program": "The DFT code and BoltzTraP2 26.3.1", "known_error": "In our only tests with gaps over 1 eV in r²SCAN, on three oxides and TiCoSb, whose gaps reach 2.2 eV, it fell short of all 14 measured coefficients, typically by a third."}, "notes": ["BoltzTraP2 interpolated the bands from 169 k-points that symmetry leaves distinct, and misses further points near the edges by about 1 meV.", "Each mass is that of one parabolic band with as many electrons and the same conductivity or Seebeck coefficient.", "The values without an axis are for grains of all orientations side by side.", "While one sign of carrier conducts, the coefficient depends on how the relaxation time changes with energy, and not on its length. The second set of values has scattering in proportion to the density of states, which in doped crystals missed measurements by more, nearly always falling short, and sometimes had the wrong sign.", "Doping only moves the Fermi level in the static crystal's bands, which is crude at 10²¹ per cm³. Phonon drag and polarons are left out, and whether the crystal can be so doped or so heated isn't calculated.", "The remaining notes are on the crystal's structure and ground state.", "The gap in r²SCAN is typically 20 to 30% too narrow, by our tests.", "With spin–orbit coupling a gap in r²SCAN is usually too narrow, so it needn't be nearer the real one than the gap without."], "caution": "Some of these results are doubtful; see the notes after them.", "values": {"net_doping_per_cm3": [1e+18, 1e+19, 1e+20, 1e+21], "seebeck_coefficient_microvolt_per_K": {"300 K": [-413, -219, -69, null], "600 K": [-499, -303, -128, null], "900 K": [-556, -360, -178, null]}, "seebeck_coefficient_with_scattering_by_density_of_states_microvolt_per_K": {"300 K": [-376, -183, -38, null], "600 K": [-450, -254, -80, null], "900 K": [-496, -299, -116, null]}, "seebeck_coefficient_by_axis_microvolt_per_K": {"a": {"300 K": [-421, -227, -70, null], "600 K": [-505, -308, -130, null], "900 K": [-560, -363, -179, null]}, "c": {"300 K": [-399, -206, -65, null], "600 K": [-488, -293, -124, null], "900 K": [-549, -353, -175, null]}}, "conductivity_over_relaxation_time_1e18_per_ohm_m_s": {"300 K": [0.047, 0.47, 4.9, null], "600 K": [0.048, 0.48, 4.7, null], "900 K": [0.047, 0.47, 4.5, null]}, "conductivity_over_relaxation_time_by_axis_1e18_per_ohm_m_s": {"a": {"300 K": [0.043, 0.45, 5.0, null], "600 K": [0.047, 0.47, 4.8, null], "900 K": [0.047, 0.47, 4.6, null]}, "c": {"300 K": [0.053, 0.52, 4.7, null], "600 K": [0.049, 0.49, 4.5, null], "900 K": [0.046, 0.46, 4.3, null]}}, "fermi_level_above_the_conduction_band_bottom_eV": {"300 K": [-0.06, 0.01, 0.15, null], "600 K": [-0.17, -0.05, 0.13, null], "900 K": [-0.31, -0.12, 0.1, null]}, "conductivity_mass_in_electron_masses": {"300 K": [0.61, 0.59, 0.58, null], "600 K": [0.59, 0.59, 0.6, null], "900 K": [0.6, 0.61, 0.62, null]}, "seebeck_mass_in_electron_masses": {"300 K": [0.53, 0.53, 0.51, null], "600 K": [0.52, 0.52, 0.53, null], "900 K": [0.54, 0.54, 0.57, null]}, "highest_power_factor_over_relaxation_time_1e10_W_per_m_K2_s": {"300 K": 2.7, "600 K": 9.9, "900 K": 22}, "doping_at_that_power_factor_per_cm3": {"300 K": 3e+19, "600 K": 9e+20, "900 K": 9e+20}, "seebeck_coefficient_at_that_power_factor_microvolt_per_K": {"300 K": -133, "600 K": -55, "900 K": -80}, "with_a_coefficient_of_at_least_100_microvolt_per_K": {"highest_power_factor_over_relaxation_time_1e10_W_per_m_K2_s": {"600 K": 7.8, "900 K": 18}, "doping_at_that_power_factor_per_cm3": {"600 K": 1e+20, "900 K": 4e+20}, "seebeck_coefficient_at_that_power_factor_microvolt_per_K": {"600 K": -119, "900 K": -101}}, "gap_of_these_bands_eV": 3.54}, "structure": {"cell": {"a": 6.311, "c": 8.069}, "sites": [["Tl", "3a", 0, 0, 0], ["I", "3a", 0, 0, 0.4894], ["O", "9b", 0.186, 0.814, 0.2609]], "relaxed_in": "r²SCAN", "starting_structure": "a calculated one from the Materials Project"}, "ground_state": {"method": "r²SCAN", "program": "dft", "energy_above_hull_meV_per_atom": 0, "magnetic_order": "none"}, "notes_on_the_results": {"notes": ["The bands are r²SCAN's, corrected by a fit to HSE06's own levels at 60 k-points. Near the edges the fit misses a point that is left out of it by about 3 meV, on average.", "The bands have a gap of 3.54 eV, against a gap of 2.85 eV in r²SCAN with spin–orbit coupling.", "Within 0.3 eV of their bottom, the conduction bands have minima at a point near k = (0.04, 0, 1.5) (one valley, in one spin–orbit branch). Here k is in the reciprocal axes of the conventional cell. Valleys with a barrier of under 15 meV between them count as one. Where the coupling parts the spins, a valley that is named for a point may lie beside it.", "A null Seebeck coefficient at one doping is where the Fermi level would lie over 0.5 eV beyond the gap, which wasn't calculated.", "The highest power factor is sought among the dopings of 10¹⁷ to 10²¹ per cm³ that give the coefficient the carriers' own sign, and leave the Fermi level within 0.5 eV of the gap. At 600 and 900 K it is still rising at one of those limits. At 600 and 900 K its coefficient is under 100 μV/K in size, so the carriers' own conduction of heat would leave a poor thermoelectric."]}, "run_times": {"this_property": ["r²SCAN+SOC single point with band energies, 5 runs (5 atoms, 108 k-points): from 7 s (bands at 13 k-points) to 16 s (bands at 58 k-points) on 4 vCPUs (AMD EPYC), summing to 52 s.", "r²SCAN+SOC single point with band energies (5 atoms, 108 k-points, bands at 91 k-points): 8 s on 16 vCPUs (AMD EPYC).", "Gaussian-process model of a hybrid's correction to the bands, 3 runs: 1 to 2 s each on 4 vCPUs (Intel Xeon), summing to 5 s.", "HSE06+SOC single point with band energies, 2 runs (5 atoms, 54 k-points, light settings): 46 s (bands at 20 k-points) and 58 s (bands at 28 k-points) on 16 vCPUs (AMD EPYC).", "BoltzTraP2, band interpolation and Boltzmann transport (5 atoms, 10 bands, 169 irreducible k-points): 18 s on 4 vCPUs (Intel Xeon).", "BoltzTraP2, band interpolation and search for valleys (5 atoms, 10 bands, 169 irreducible k-points): 14 s on 4 vCPUs (Intel Xeon).", "Together these used 36 vCPU-minutes."]}}